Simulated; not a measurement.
{"formula": "YCo3Sn2", "space_group": "P6/mmm", "property": "optical response and colour of a metal", "method": {"name": "r²SCAN", "program": "dft", "known_error": "In our tests on 21 metals, its reflectance near 633 nm missed the measured one by 4 percentage points in the median, but by 19 to 28 in copper, TiN and AuAl₂, and in an earlier test by 38 in VN."}, "notes": ["The spectrum is that of independent particles, without local fields or spin–orbit coupling. The free electrons' damping isn't calculated, but taken as 0.1 eV. The transitions between bands are smeared by 0.1 eV, and their lifetimes, which would smooth peaks and dips, are left out.", "A reflectance is a flat surface's at normal incidence, and the colour is that of its mirror reflection in daylight. They and ε are means over polarisations. The film is free-standing and has that mean ε, and the sunlight is AM1.5G. The sphere is far smaller than the wavelength, and a value for a range is a mean over photon energy.", "These are the figures of the magnetic order that is given, and can change much with that order. The plasma energy and colour can be far off if the moments are false.", "The lowest plasmon is taken as the first energy at which ε₁ rises through zero with an ε₂ under 2, or under 5 if that zero is sharp. The strongest peak of energy loss can lie far higher. Over 8 eV ε₁ often grazes zero, so the plasmon can be many eV wide, and another zero could have counted. Its energy hasn't been tested against measurement.", "The remaining notes are on the crystal's structure and ground state.", "r²SCAN puts the magnetic metals Cr, Fe and Co too low in energy beside many of their compounds, so one that has been made can seem unstable, most of all where that element is among its competing phases.", "r²SCAN can give a metal moments that are too large, or that the real one lacks, and can choose the wrong order."], "structure": {"cell": {"a": 5.498, "c": 4.019}, "sites": [["Y", "1a", 0, 0, 0], ["Co", "3g", 0.5, 0, 0.5], ["Sn", "2c", "1/3", "2/3", 0]], "relaxed_in": "r²SCAN", "starting_structure": "a guess, made by putting other elements into a known structure and scaling its cell"}, "values": {"unscreened_plasma_energy_of_free_electrons_eV": 2.74, "least_unscreened_plasma_energy_over_polarisations_eV": 2.36, "polarisation_of_plasmon_and_onset": "along c", "lowest_plasmon_eV": 14.98, "interband_onset_eV": null, "reflectance_percent": {"450 nm": 46, "550 nm": 48, "633 nm": 49, "650 nm": 50}, "permittivity_at_633_nm": {"ε1": 1.2, "ε2": 18}, "interband_ε2": {"0.5 eV": 58, "0.75 eV": 45, "1 eV": 37, "1.25 eV": 26, "1.5 eV": 19, "2 eV": 18, "3 eV": 10, "5 eV": 8.5}, "colour_CIELAB": {"L*": 75, "a*": -1, "b*": 2, "C*": 3}, "sunlight_absorbed_by_an_opaque_piece_percent": 46, "daylight_through_a_10_nm_film_percent": 27, "width_of_hyperbolic_range_eV": 0.0, "absorption_of_a_small_sphere_in_water_um2_per_um3": {"400 to 700 nm": 17, "700 to 1350 nm": 5.9}, "mean_interband_ε2_from_800_to_2500_nm": 36}, "ground_state": {"method": "r²SCAN", "program": "dft", "energy_above_hull_meV_per_atom": 280, "magnetic_order": "antiferromagnetic"}, "notes_on_the_results": {"notes": ["The free electrons' plasma energy is 2.74 eV (2.4 across c and 3.4 along c). The plasmon is given for light polarised along c, where the crystal conducts best. That polarisation's ε₁ first rises through zero at 0.31 eV, but with an ε₂ of 136 that is too damped to count as a plasmon. The lowest zero that is sharp, or has little loss, is the plasmon at 14.98 eV.", "Up to 8 eV, the mean ε₂ of the transitions between bands has a local peak of 11 at 4.3 eV. For light polarised along c, the ε₂ of the transitions between bands is already over 1 at 0.3 eV, the lowest energy that is looked at, so no onset is given. A clear window, in which it stays under 1 just above the plasmon, is looked for only where the plasmon lies under 5 eV.", "At 633 nm, by axis, ε is 1.3 + 13i across c and 0.94 + 28i along c. Depending on the polarisation, it reflects 45% across c and 58% along c, a contrast of 14 points by the unrounded values.", "The absorption of a small sphere of it in water has no strong, clear peak between 0.5 and 5 eV, but rises to 59 μm² per μm³ by 5 eV. The sphere's plasmon needs ε₁ near −3.5 and a small ε₂.", "From 2.00 eV to 3.67 eV, ε₁ is negative for one polarisation and positive for another, and that is the widest of several such stretches. But to count as hyperbolic it has to be larger in size than ε₂ in both, and no such range is 0.05 eV wide. Within that stretch it comes nearest at 2.28 eV, where ε is 3.8 + 13i across c and −6.9 + 23i along c."]}, "run_times": {"this_property": ["r²SCAN single point with independent-particle optics (12 atoms, 486 k-points, 194 bands, k·p interpolation between the k-points, spin-polarised): 91 s on 16 vCPUs (AMD EPYC)."]}}